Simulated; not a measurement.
{"formula": "Cu7Ag", "space_group": "C2/m", "property": "orbital make-up of the electronic states", "method": {"name": "r²SCAN, with Löwdin's projections of the states", "program": "our DFT code", "known_error": "In our tests on 61 crystals, our DFT code and VASP agreed within 0.05 eV on a centre and 1 point on a share nine times in ten, but another choice of orbitals often changes a share by 10 to 60% of itself, and typically moves a centre by 0.1 eV, or by 0.3 for an early metal's d and 0.7 for a metal's p."}, "notes": ["Our DFT code projects the states on free atoms' orbitals, made orthogonal by Löwdin's method, and our own script averages over energy, so counts and shares are approximate.", "A shell's centre is the mean energy of the middle 80% of its filled states, over all its element's atoms, and its marks are the means around their 10% and 90% points. Its count includes its share of the bonds, so a formally empty shell has one too.", "Energies are from the Fermi level, and states are counted down to −12 eV. A shell may have gaps between its marks, so its centre is a mean and needn't be a level. Weight in a distant band can pull a mark far out, and the centre too.", "Densities of states are of both spins, and are converged to about 5%, except beside narrow peaks and in dips. Those at the Fermi level are averaged over about 0.1 eV, so beside a steep edge they take in its tail."], "caution": "Some of these results are doubtful; see the notes after them.", "structure": {"cell": {"a": 8.959, "b": 5.184, "c": 4.469, "beta": 109.66}, "sites": [["Cu", "2a", 0, 0, 0], ["Cu", "4e", 0.25, 0.25, 0], ["Cu", "4h", 0, 0.2403, 0.5], ["Cu", "4i", 0.2455, 0, 0.4862], ["Ag", "2b", 0, 0.5, 0]], "relaxed_in": "r²SCAN", "starting_structure": "a calculated one from the Open Quantum Materials Database"}, "values": {"filled_shells": {"Cu 3d": {"electrons_per_atom": 9.8, "centre_eV": -2.91, "lower_mark_eV": -4.4, "upper_mark_eV": -1.8}, "Ag 4d": {"electrons_per_atom": 9.8, "centre_eV": -5.58, "lower_mark_eV": -6.4, "upper_mark_eV": -2.9}}, "states_at_the_fermi_level_per_eV_per_atom": 0.27, "mean_states_per_eV_per_atom_in_ranges_from_the_fermi_level": {"−1.5 to 0 eV": 0.32, "−0.3 to 0 eV": 0.26, "0 to 0.3 eV": 0.29, "0 to 1.5 eV": 0.26}, "shares_at_the_fermi_level_percent": {"Cu 3d": 29, "Ag 4d": 2, "the rest": 69}, "states_at_the_fermi_level_per_eV_per_atom_of_its_element": {"Cu 3d": 0.089, "Ag 4d": 0.053}}, "ground_state": {"method": "r²SCAN", "program": "our DFT code", "energy_above_hull_meV_per_atom": 63, "magnetic_order": "none"}, "notes_on_the_results": {"notes": ["Within 1.5 eV of the Fermi level the density of states, per eV and atom and averaged over about 0.1 eV, is highest (0.47) at the lower end of that range. Within 1.5 eV of the Fermi level it is lowest (0.24) at +1.10 eV.", "The rest of the states lies in shells that aren't named, such as most elements' outer s, or in no orbital, as between the atoms. At the Fermi level it is so large that the named shells are a poor description. Most metals' empty p shells aren't projected on, so their neighbours' counts and shares take in part of that weight.", "The remaining notes are on the crystal's structure and ground state.", "Another structure of this formula, one from OQMD in space group Pmmm, lies 13 meV per atom below the crystal."]}, "run_times": {"this_property": ["Our DFT code, r²SCAN single point with density of states (8 atoms, 576 k-points, 3,600-point k-mesh for the density of states): 42 s on 16 vCPUs (AMD EPYC)."]}}